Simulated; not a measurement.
{"formula": "TiO2", "space_group": "I4_1/amd", "property": "a first look at the phonon spectrum and its stability", "method": {"name": "harmonic phonons in a learned potential, starting from the crystal as relaxed in r²SCAN", "program": "the learned potential PET-OMat", "settings": {"potential": "PET-OMat"}, "run_in": "PET-OMat", "by_quantity": ["standard entropy: PET-OMat, harmonic, on a structure that the potential relaxed and DFT didn't, at 298 K", "heat capacity: PET-OMat, harmonic, at constant volume, on a structure that the potential relaxed and DFT didn't, at 298 K", "highest phonon at Γ without LO–TO splitting: PET-OMat, harmonic, on a structure that the potential relaxed and DFT didn't"], "in_general": "The potential, and not DFT, relaxes the crystal. Force constants come from moving each atom in a supercell. A potential has no electric fields or spins, so the LO–TO splitting is missing. In PET-MAD, 14 of 217 non-magnetic crystals known at room temperature have imaginary modes, and nine in ten of the stable ones' entropies lie within 8% of measured ones (CRC Handbook; Robie and Hemingway, 1995). The potential gives the forces, and no DFT is run. Our own scripts relax the crystal, and find the force constants and frequencies at the calculated wavevectors. phonopy interpolates, and the scripts sum over its modes."}, "notes": ["Dispersion: every mode's frequency in cm⁻¹ along three lines from Γ, in the reciprocal axes of the conventional cell, up to the wave that doubles the primitive cell. A point with * is interpolated."], "structure": {"origin_choice": 2, "cell": {"a": 3.778, "c": 9.583}, "sites": [["Ti", "4a", 0, 0.75, 0.125], ["O", "8e", 0, 0.25, 0.0823]], "relaxed_in": "r²SCAN", "starting_structure": "a measured one from the Crystallography Open Database"}, "values": {"has_no_imaginary_phonon_by_a_learned_potential": true, "lowest_optical_phonon_at_Γ_(negative_if_imaginary)_by_a_learned_potential_in_cm⁻¹": 100, "highest_phonon_at_Γ_without_the_LO_shift_by_a_learned_potential_in_cm⁻¹": 605, "lowest_phonon_among_the_waves_that_double_the_cell_(negative_if_imaginary)_by_a_learned_potential_in_cm⁻¹": 61, "most_imaginary_phonon_(negative_or_0_if_there_is_none)_by_a_learned_potential_in_cm⁻¹": 0, "top_of_the_phonon_spectrum_by_a_learned_potential_in_cm⁻¹": 874, "mean_phonon_frequency_by_a_learned_potential_in_cm⁻¹": 368, "ratio_of_the_lowest_phonon_gap's_upper_edge_to_its_lower_(1_if_there_is_no_gap)_by_a_learned_potential": 1, "zero-point_energy_by_a_learned_potential_in_meV_per_atom": 68.4, "vibrational_entropy_at_298_K_by_a_learned_potential_in_J/(K·mol_of_atoms)": 18.0, "harmonic_heat_capacity_at_298_K_by_a_learned_potential_in_J/(K·mol_of_atoms)": 18.9}, "notes_on_the_results": {"notes": ["Harmonic phonons in the learned potential PET-OMat, which learned PBE, from moving each atom in a supercell at least 10 Å across. The potential itself relaxed the crystal, to 11.72 Å³ per atom, and every value here is for that structure, which DFT didn't relax. The potential has no electric fields, so a polar insulator's LO–TO splitting is missing, and the top of its spectrum may be too low.", "Stability: no mode is imaginary at the wavevectors that were calculated, and the interpolation finds none between them, though it can miss a weak instability to a uniform strain.", "At Γ the optical modes are at 100 (×2), 176 (×2), 220 (×2), 334, 366, 401 (×2), 462, 494, 520 and 605 (×2) cm⁻¹. The whole spectrum's top is 874 cm⁻¹.", "On the zone's boundary, where a wave doubles the cell, the lowest mode at each point is 61 cm⁻¹ at q = (0, 0, 1), 98 cm⁻¹ at q = (1/2, 0, 1/2) and 122 cm⁻¹ at q = (1/2, 1/2, 0). The softest has 74% of its kinetic energy on Ti and 26% on O, and moves the atoms mostly perpendicular to c. Ti moves furthest. Here q is in the reciprocal axes of the conventional cell.", "The spectrum has no gap wider than 6 cm⁻¹.", "The mean frequency is 368 cm⁻¹. By element it is 276 for Ti and 414 for O. At 298 K the root-mean-square displacement along one axis, averaged over all directions, is 0.076 Å for Ti and 0.085 Å for O.", "The zero-point energy is 68.4 meV per atom, and the vibrational free energy, with it, is 44 meV per atom at 298 K, −37 at 600 K and −201 at 1000 K. At 298 K the entropy is 18.0 and the heat capacity at constant volume 18.9 J/(K·mol of atoms), which is 76% of 3R. These leave out anharmonicity, thermal expansion and any part of the electrons or spins.", "Along (ζ, 0, 0), ζ = 0: 0 (×3), 100 (×2), 176 (×2), 220 (×2), 334, 366, 401 (×2), 462, 494, 520, 605 (×2); ζ = 1/4*: 80, 96, 135, 174, 180, 224, 229, 291, 300, 366, 411, 421, 432, 454, 481, 614, 659, 691; ζ = 1/2: 98, 115, 144, 195, 228, 266, 273, 283, 308, 352, 372, 402, 462, 474, 506, 602, 726, 775; ζ = 3/4*: 84, 112, 160, 184, 188, 216, 262, 281, 300, 303, 336, 433, 455, 462, 496, 613, 676, 728; ζ = 1: 61 (×2), 122 (×2), 157 (×2), 233 (×2), 270 (×2), 367 (×2), 466 (×2), 609 (×2), 623 (×2).", "Along (ζ, ζ, 0), ζ = 0: as above; ζ = 1/8*: 58, 72, 135, 146, 170, 186, 215, 237, 335, 345, 380, 404, 456, 467, 474, 586, 605, 676; ζ = 1/4: 119, 123, 146, 207, 225, 245, 267, 281, 369, 383, 391, 398, 430, 485, 493, 602, 740, 826; ζ = 3/8*: 124, 138, 163, 183, 257, 317, 318, 336, 370, 373, 384, 438, 470, 484, 540, 595, 759, 865; ζ = 1/2: 122 (×2), 169 (×2), 319 (×2), 347 (×2), 369 (×2), 440 (×2), 474 (×2), 576 (×2), 789 (×2).", "Along (0, 0, ζ), ζ = 0: as above; ζ = 1/4*: 26 (×2), 79, 103 (×2), 173 (×2), 227 (×2), 342, 397 (×2), 452, 486, 496, 556, 606 (×2); ζ = 1/2: 46 (×2), 111 (×2), 120, 166 (×2), 243 (×2), 326, 387 (×2), 456, 485, 561, 607 (×2), 676; ζ = 3/4*: 58 (×2), 119 (×2), 152, 160 (×2), 261 (×2), 302, 374 (×2), 462, 476, 553, 608 (×2), 709; ζ = 1: 61 (×2), 122 (×2), 157 (×2), 233 (×2), 270 (×2), 367 (×2), 466 (×2), 609 (×2), 623 (×2)."]}, "run_times": {"this_calculation": ["The learned potential PET-OMat, relaxation, and finite-displacement phonons in a supercell (192 atoms, 36 displacements): 19 s on 4 vCPUs (Intel Xeon).", "phonopy, phonon spectrum and thermal properties from given force constants (6 atoms): 1 s on 4 vCPUs (Intel Xeon).", "phonopy, phonon dispersion from given force constants (6 atoms): 1 s on 4 vCPUs (Intel Xeon).", "Together these used 84 vCPU-seconds."]}}